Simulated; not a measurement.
{"formula": "AlVTe2O8", "space_group": "P2_1/c", "property": "relaxed structure and ground state", "method": {"name": "rVV10", "program": "VASP 6.6.1", "in_general": "The crystal is relaxed with density functional theory in VASP, a plane-wave PAW code, using rVV10, a nonlocal van der Waals functional, with spin. DFT starts from a learned potential's guess (PET-MAD or PET-OMat) where that lies near the starting structure, and from the starting structure too where the guess goes far. A few collinear magnetic orders are tried wherever a moment survives, and the relaxation keeps the starting symmetry unless such an order lowers it. All this is at 0 K, for perfectly ordered crystals, without zero-point energy, spin–orbit coupling or a Hubbard U. VASP gives the energies, forces and stresses, and our own optimiser moves the atoms and the cell, with the stress corrected for the finite cutoff."}, "values": {"volume_Å3_per_atom": 13.19, "density_g_per_cm3": 4.84, "formation_energy_eV_per_atom": -1.977, "band_gap_eV": 2.49, "least_direct_gap_eV": 2.5, "magnetic_order": "none"}, "structure": {"cell": {"a": 7.977, "b": 4.859, "c": 17.777, "beta": 113.28}, "sites": [["Al", "4e", 0.0108, 0.2474, 0.1753], ["V", "4e", 0.281, 0.2314, 0.4293], ["Te", "4e", 0.2092, 0.6702, 0.069], ["Te", "4e", 0.3352, 0.7397, 0.7805], ["O", "4e", 0.0363, 0.0828, 0.5803], ["O", "4e", 0.1046, 0.0403, 0.9039], ["O", "4e", 0.1006, 0.5602, 0.2519], ["O", "4e", 0.2205, 0.5615, 0.8621], ["O", "4e", 0.2303, 0.0654, 0.2104], ["O", "4e", 0.3392, 0.1112, 0.5338], ["O", "4e", 0.382, 0.6015, 0.1812], ["O", "4e", 0.4554, 0.1186, 0.9184]], "relaxed_in": "rVV10", "starting_structure": "a measured one from the Crystallography Open Database", "before_relaxation": {"space_group": "P2_1/c", "cell": {"a": 7.935, "b": 4.841, "c": 17.697, "beta": 112.86}, "sites": [["Al", "4e", 0.0121, 0.2488, 0.1756], ["V", "4e", 0.2713, 0.2241, 0.4285], ["Te", "4e", 0.2065, 0.6642, 0.0697], ["Te", "4e", 0.3295, 0.7344, 0.7791], ["O", "4e", 0.0339, 0.0806, 0.5798], ["O", "4e", 0.0967, 0.0465, 0.9007], ["O", "4e", 0.0995, 0.5707, 0.2507], ["O", "4e", 0.2224, 0.5689, 0.8616], ["O", "4e", 0.2324, 0.0759, 0.2144], ["O", "4e", 0.3317, 0.1088, 0.534], ["O", "4e", 0.3723, 0.6117, 0.1797], ["O", "4e", 0.4444, 0.1263, 0.9202]]}}, "measured": ["Measured at 298 K: a = 7.935 Å, b = 4.841 Å, c = 17.697 Å and β = 112.86° (Bae et al., Inorganic Chemistry, 2016; COD 4344686). The relaxed volume is 1.0% larger. In the measured cell, the relaxed fractional coordinates put every atom within 0.11 Å of its measured place."], "notes_on_the_results": {"notes": ["Relaxed AlVTe₂O₈: space group P2_1/c, 48 atoms in the primitive cell, 13.19 Å³ per atom, 4.84 g/cm³", "Neighbours: Al has 6 O at 1.84 to 2.05 Å [AlO₆ octahedron, uneven bonds, angles 81 to 99°]. V has 4 O at 1.65 to 1.82 Å [VO₄ tetrahedron, uneven bonds]. Te1 has 3 O (1 at 1.92, 1 at 1.95 and 1 at 1.96 Å) [TeO₃ trigonal pyramid]. Te2 has 4 O at 1.90 to 2.18 Å. O1 and O5 have 1 Te at 1.90 to 1.92 Å and 1 Al at 1.84 to 1.96 Å (Te–O–Al 133 to 135°). O2 has 1 V at 1.71 Å and 1 Al at 1.94 Å (V–O–Al 140°). O3 has 2 Al at 1.98 and 2.05 Å and 1 Te at 1.99 Å. O4 has 1 V at 1.80 Å, 1 Al at 1.93 Å (V–O–Al 125°) and 1 Te at 2.18 Å. O6 has 1 V at 1.82 Å and 1 Te at 1.96 Å (V–O–Te 126°). O7 has 2 Te at 1.95 and 2.09 Å (121° apart). O8 has 1 V at 1.65 Å. The shortest Al–V distance is 3.31 Å and Al–Al 3.65 Å.", "The strongest bonds, judged by their lengths, form layers, and the shortest contact between those is Te–O at 2.66 Å.", "Formation energy: −1.977 eV per atom, from fcc Al (space group Fm-3m), bcc V (space group Im-3m), trigonal Te (space group P3_121) and O₂ molecules.", "Magnetism: no moments survive from a start with parallel spins.", "Band gap (rVV10): 2.49 eV, indirect, from a point near k = (0.32, 0, −0.48) to the zone-boundary point k = (0.5, 0, 0). At their nearest, the two edges' k-points lie 0.20 Å⁻¹ apart. The least direct gap is 2.50 eV, at a point near k = (0.46, 0, −0.76). Here k is in the reciprocal axes of the conventional cell."]}, "run_times": {"this_calculation": ["The learned potential PET-OMat, first guess at the structure, which DFT may not use (48 atoms): 19 s on 4 vCPUs (AMD EPYC).", "VASP, rVV10 single point (48 atoms, 8 k-points, spin-polarised, light settings): 3.5 min on 32 vCPUs (AMD EPYC).", "The learned potential PET-OMat, finite-difference Hessian to precondition DFT's relaxation, 2 runs (48 atoms): 13 to 15 s each on 4 vCPUs (Intel Xeon).", "VASP, rVV10 relaxation, 2 runs (48 atoms): 19 min (36 k-points, 3 steps) and 22 min (8 k-points, 8 steps) on 32 vCPUs (AMD EPYC).", "VASP, rVV10 single point with band energies (48 atoms, 16 k-points, bands at 80 k-points): 23 min on 32 vCPUs (AMD EPYC).", "Together these used 36 vCPU-hours."]}}